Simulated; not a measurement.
{"formula": "Sr6Fe5O15", "space_group": "P1", "property": "band gap and magnetic moments under pressure", "method": {"name": "r²SCAN+U (U = 2.5 eV on Fe), from cells of slightly less and more volume with the shape and atoms relaxed, at 0 K", "program": "dft", "known_error": "In our tests of r²SCAN on nine mostly stiff crystals without moments, the gap's dE/d ln V was on average 1.0 eV from the measured one and its dE/dP 7 meV per GPa, though a soft crystal's error per GPa can be many times that, and those tests say nothing of a magnet's slopes."}, "notes": ["The remaining notes are on the crystal's structure and ground state.", "In our tests on oxides, the gap in r²SCAN with a U missed measured ones by 0.5 eV on average, and was about as often too wide as too narrow.", "r²SCAN+U can choose the wrong magnetic order, or give one to a crystal that really has none.", "With a U, an order of the d orbitals can distort a crystal far more than it really does."], "caution": "Some of these results are doubtful; see the notes after them.", "values": {"gap_slope_with_pressure_meV_per_GPa": 3.2, "gap_slope_with_log_volume_eV": -0.31, "least_direct_gap_slope_with_log_volume_eV": -0.11, "log_moment_slope_with_log_volume": 0.22, "hydrostatic_bulk_modulus_GPa": 95.8}, "structure": {"cell": {"a": 7.008, "b": 7.026, "c": 7.058, "alpha": 87.22, "beta": 86.62, "gamma": 87.08}, "sites": [["Sr", "1a", 0, 0, 0], ["Sr", "1a", 0.1242, 0.5338, 0.8096], ["Sr", "1a", 0.2847, 0.3547, 0.3556], ["Sr", "1a", 0.4597, 0.8497, 0.1742], ["Sr", "1a", 0.6401, 0.7094, 0.6351], ["Sr", "1a", 0.8247, 0.1796, 0.4984], ["Fe", "1a", 0.0437, 0.7521, 0.4067], ["Fe", "1a", 0.2386, 0.9519, 0.5923], ["Fe", "1a", 0.4385, 0.1537, 0.7956], ["Fe", "1a", 0.6428, 0.361, 0.9936], ["Fe", "1a", 0.8445, 0.5603, 0.1982], ["O", "1a", 0.1006, 0.6398, 0.1453], ["O", "1a", 0.1438, 0.0167, 0.3359], ["O", "1a", 0.183, 0.203, 0.7189], ["O", "1a", 0.3071, 0.6959, 0.4956], ["O", "1a", 0.3599, 0.8974, 0.8477], ["O", "1a", 0.3915, 0.2174, 0.0446], ["O", "1a", 0.4941, 0.0746, 0.5397], ["O", "1a", 0.4961, 0.4011, 0.7439], ["O", "1a", 0.5924, 0.4904, 0.2489], ["O", "1a", 0.6911, 0.1109, 0.8583], ["O", "1a", 0.7659, 0.6006, 0.9295], ["O", "1a", 0.789, 0.8125, 0.2848], ["O", "1a", 0.8932, 0.3068, 0.1333], ["O", "1a", 0.9439, 0.5016, 0.4873], ["O", "1a", 0.9796, 0.8632, 0.6603]], "relaxed_in": "r²SCAN+U (U = 2.5 eV on Fe)", "starting_structure": "a guess, made by putting other elements into another crystal's structure, and relaxing or resizing it with learned potentials"}, "ground_state": {"method": "r²SCAN+U", "program": "dft", "energy_above_hull_meV_per_atom": 94, "band_gap_eV": 0.73, "magnetic_order": "ferrimagnetic", "kind_of_order_is_decided_in_this_method": false}, "notes_on_the_results": {"notes": ["With 2% less and more volume (steps of 0.02 in ln V), and the shape and atoms relaxed, in the same magnetic order, the pressure changes by +2.00 and −1.83 GPa, which is a bulk modulus of 95.8 GPa. Each 1% of volume changes a by 0.31%, b by 0.35% and c by 0.32%, and the angles too.", "The r²SCAN+U gap changes by +6 meV when squeezed and by −6 meV when stretched, so dE/d ln V is −0.31 eV and dE/dP is 3.2 meV per GPa.", "The least direct gap changes by +2 meV when squeezed and by −2 meV when stretched, so its dE/d ln V is −0.11 eV and its dE/dP is 1.1 meV per GPa.", "The integral of the spin density's size, which is 0.82 μB per atom, changes by −0.45% when squeezed and by +0.44% when stretched, so d ln m/d ln V is 0.22. The net moment doesn't change.", "A slope of under 1 eV in the volume is within the method's error, so even its sign is unsure.", "The remaining notes are on the crystal's structure and ground state.", "The crystal's relaxation began in space group R32 with 26 atoms in the primitive cell, and didn't keep that symmetry.", "The magnetic order is undecided, since the states that were compared may fill their orbitals differently.", "Against the structure on which the magnetic orders were first compared, the lowest one's relaxation shifts atoms by up to 0.22 Å."]}, "run_times": {"this_property": ["r²SCAN+U relaxation in a fixed cell, 9 runs (26 atoms, 128 k-points, spin-polarised): from 3.8 min (5 steps) to 7.9 min (10 steps) on 16 vCPUs (AMD EPYC), summing to 56 min.", "r²SCAN+U single point with band energies, 3 runs (26 atoms, 128 k-points, spin-polarised): from 86 s (bands at 48 k-points) to 2.3 min (bands at 80 k-points) on 16 vCPUs (AMD EPYC), summing to 5.2 min.", "Together these used 16 vCPU-hours."]}}